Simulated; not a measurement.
{"property": "capture of carriers at a defect's level", "host": "monoclinic HfO₂", "formula": "HfO2", "space_group": "P2_1/c", "defect": "N on a site of O", "symbol": "N_O", "level": "(+6/+5)", "lies_on": "site 2 of O's 2 kinds (3 Hf at a mean 2.08 Å in the crystal)", "method": "Every value is calculated by DFT, and not measured, in our plane-wave PAW DFT code. Each is under its method's name: the screened hybrid HSE06; DD-r²SCAN, which is r²SCAN with a share of 1/ε∞ = 0.22 of unscreened exact exchange; the middle-range hybrid HISS; or plain r²SCAN, whose gap is too narrow. The cell has 144 sites, on r²SCAN's lattice, with one mean-value k-point and smooth cutoffs centred on 510 eV (HSE06 and HISS) and 540 eV (DD-r²SCAN and r²SCAN). Each charge's start came from a search of many sites, shapes and spins in r²SCAN and HSE06, on an earlier build. HSE06 relaxed those starts. To find two states that a downhill path joins, one charge's structure is then given the other charge and relaxed. Each method relaxed both states at those spins, and followed each along the line through the minima, with closed shells kept unpolarised. Lower electronic states were searched for at both minima's structures, and not at the other points. The points take a looser SCF tolerance than the default, which moved a test's energy by under 0.2 meV. Where the carrier leaves its orbital on the defect, the difference of the two curves is extended as a straight line. Levels have Kumagai and Oba's correction (Phys. Rev. B 89, 195205), and count from that method's own band edges. The ions beyond the cell are added, as a second vibration that a point charge displaces, to the relaxation energies, Huang–Rhys factors, light, barriers and cross-sections. Cross-sections follow Alkauskas, Yan and Van de Walle (Phys. Rev. B 90, 075202), on each method's anharmonic curves. All take HSE06's electron–phonon coupling with the bands within 26 meV of the edge, uncorrected for the cell's charge, and a point charge's Sommerfeld factor at HSE06's harmonic mean mass. That analysis is by our own code. There is no spin–orbit coupling, dispersion term, vibrational entropy or narrowing of the gap by vibrations.", "lab_check": {"result": "This kind missed most of the marks that were set before it was compared with measurements. Only its levels passed. The figures are HSE06's, mostly for Si, Ge and GaN, and no gate oxide or silicon nitride was checked.", "levels": "Passed in HSE06 and DD-r²SCAN, and missed in the other two. 55 of 57 were found, and missed by 0.13 eV on average (10% of the gap), and by up to 0.67. DD-r²SCAN's missed by 0.13, HISS's by 0.18 and r²SCAN's by 0.28. Differences within a host missed by 0.14 eV, which is 90% of their mean size, though those over 0.2 eV had the right sign in 93% of pairs. The only three in oxides (Ga₂O₃ and ZnO) were all about 0.4 eV too shallow (34 to 71% of their depth). HSE06's gaps of GaN and AlN are 8% too narrow, and the other hybrids' 5 to 16% too wide. Oxides' gaps may be further off.", "relaxation_energies": "Missed. 20 were too large by 0.17 eV on average (53% of the measured mean), as an offset and not a factor, and the other hybrids' were larger still. In GaN about 0.07 eV of that comes from how the measured ones are defined. Changes within a host were good to 28%, and those over 0.1 eV had the right sign in 96% of pairs. Ten phonon energies were 37% too low, largely as they leave out the ions beyond the cell.", "light": "Missed. All 16 energies were too low, by 0.45 eV on average (17%; DD-r²SCAN's missed by 12% and HISS's by 11%) and by up to 1.3 in ZnO, though changes over 0.2 eV within a host all had the right sign. Ten widths in GaN were within 11% on average, but their order was unreliable.", "cross_sections": "Missed badly. 30 of 44 got a value. The 16 that release under three times their relaxation energy were off by a median factor of 10, and by up to 10⁵. The other 14 were off by a median factor of about 6,000, and by up to 10¹⁰ or more, nearly all too low, as were all 7 at attractive centres.", "barriers": "Missed. The cross-sections' own had a value for only 11, which missed by 0.02 eV on average, or as much as their size. Of the 16 classical barriers on the curves, 8 were under 0.1 eV, and the rest were 0.12 to 2.3 eV. So a high barrier or a small cross-section here doesn't show that the real capture is slow."}, "known_error": "A random sample, of 69 levels of 25 defects, was repeated in HSE06 in a cell about twice as large, at one k-point. In gaps over 2 eV the levels moved by 0.3% of the gap on average, the relaxation energies by 1.5% of their mean and the barriers by 5% of theirs. In narrower gaps those were 1.3%, 7% and 27%, the last mostly in a few cases. Cross-sections typically moved under twofold, but at worst by over 10⁵ (in Ge). By the later, fuller set of those repeats, about one in nine distances between the minima, and one in seven Huang–Rhys factors, moved by 10% or more. Searching 26 crossings in all coordinates changed their barriers by about 20% of their mean, and lowered 5 by over 0.1 eV. In a small cell, VASP's HSE06 repeated 172 sums of the two relaxation energies to 0.3% of their mean in the wider gaps, and to 0.5% in the narrower. In one more it ended in another electronic state, and was 55% higher. A barrier that rests on an extended curve is rough. Searching 61 defects again, with three times the random moves, found a lower state at 7 of their 183 stable charges (4%).", "definitions": "Q is the mass-weighted distance along the straight line from the higher charge's minimum (x = 0) to the lower's (x = 1). A charge's relaxation energy is its energy at the other's structure above its own minimum. Its phonon energy is from the cell's curvature along Q about that minimum, and its Huang–Rhys factor counts the phonons in its relaxation. A barrier on the curves is the least classical energy at which the two states meet, with the carrier at its band's edge. Tunnelling or a crossing off the line can make a real activation energy far lower, and a repulsive centre's field adds to it. Marcus's is (released − λ)²/4λ, for the mean relaxation energy λ, where the two are within twofold. A capture is inverted if it releases more than the final charge's relaxation energy. Light's energies are vertical ones, between the level and that band's edge. They're given where they lie in the gap and both charges keep the carrier on the defect, and don't show that it glows. A width is at half height, for a Gaussian. It takes one vibration along the line for all those in the cell, and so is narrower than they would give wherever soft and stiff ones both take part. A cross-section is for direct capture by many phonons alone, into one final structure, and is the coefficient over √(3kT/m), with the density-of-states mass. It leaves out capture through excited or hydrogen-like states, other vibrations, Auger capture and light, so a real one can be far larger. The carrier is taken to be in its band, though many oxides trap holes by themselves. A host's atom between the sites, with an empty site beside it, has sometimes just swung aside by about 1 Å, with its bonds whole. A small v is a vacancy.", "notes_with_values_in_HSE06_unless_they_name_another_method": ["In this host HSE06 traps a hole with no defect, about 0.11 eV from its band's edge. So a defect binds one only by as much as its level is deeper than that.", "Some of these results are doubtful; see the notes after them."], "band_gap_eV": {"HSE06": 5.72, "DD-r²SCAN": 6.58, "HISS": 6.58, "r²SCAN": 4.59}, "level_above_valence_band_eV": {"HSE06": 0.4, "DD-r²SCAN": 0.83, "HISS": 0.89, "r²SCAN": -0.36}, "distance_between_the_minima_u½Å": {"HSE06": 3.59, "DD-r²SCAN": 3.64, "HISS": 3.64, "r²SCAN": 3.59}, "longest_move_of_an_atom_Å": {"HSE06": 0.41, "DD-r²SCAN": 0.43, "HISS": 0.42, "r²SCAN": 0.43}, "part_of_each_relaxation_energy_from_ions_beyond_the_cell_eV": 0.28, "states": [{"charge": 6, "net_spin_μB": 1, "structure_in_HSE06": "One N lies between the sites, with 3 O at 1.30 to 1.32 Å and 2 Hf at 2.61 to 2.76 Å. One O lies between the sites, with 1 N at 1.30 Å, 2 Hf at 2.16 to 2.88 Å and 5 O at 2.21 to 2.78 Å. A 3-fold site of O is empty, 2.19 Å from the N and 1.34 Å from the O. A 3-fold site of O is empty, 2.37 Å from the N and 1.67 Å from the O. The two empty sites are 2.83 Å apart. Those two atoms are 1.30 Å apart.", "relaxation_is_a_rough_one_from_an_extended_curve_in": "HSE06 and r²SCAN", "relaxation_energy_eV": {"HSE06": 1.66, "DD-r²SCAN": 1.71, "HISS": 1.82, "r²SCAN": 1.46}, "phonon_energy_meV": {"HSE06": 28, "DD-r²SCAN": 29, "HISS": 29, "r²SCAN": 27}, "Huang_Rhys_factor": {"HSE06": 52.0, "DD-r²SCAN": 53.0, "HISS": 56.0, "r²SCAN": 47.0}}, {"charge": 5, "net_spin_μB": 0, "structure_in_HSE06": "One N lies between the sites, with 3 O at 1.39 to 1.40 Å and 3 Hf at 2.60 to 2.69 Å. A 3-fold site of O is empty, 2.58 Å from the N.", "relaxation_energy_eV": {"HSE06": 1.88, "DD-r²SCAN": 1.97, "HISS": 2.0, "r²SCAN": 1.77}, "phonon_energy_meV": {"HSE06": 35, "DD-r²SCAN": 36, "HISS": 36, "r²SCAN": 34}, "Huang_Rhys_factor": {"HSE06": 49.0, "DD-r²SCAN": 51.0, "HISS": 51.0, "r²SCAN": 48.0}}], "electron_capture": {"reaction": "N_O(+6) + e⁻ → N_O(+5)", "centre": "attractive", "energy_released_eV": {"HSE06": 5.32, "DD-r²SCAN": 5.75, "HISS": 5.68, "r²SCAN": 4.95}, "barrier_on_the_curves_eV": {"HSE06": "not found, as the level stops moving", "DD-r²SCAN": "not found, as the level stops moving", "HISS": "not found, as the level stops moving", "r²SCAN": "not found, as the level stops moving"}, "Marcus's_barrier_eV": {"HSE06": 1.78, "DD-r²SCAN": 2.08, "HISS": 1.86, "r²SCAN": 1.72}, "emitted_light_eV": {"HSE06": 3.44, "DD-r²SCAN": 3.78, "HISS": 3.68, "r²SCAN": 3.17}, "its_width_at_0_K_eV": {"HSE06": 0.61, "DD-r²SCAN": 0.62, "HISS": 0.62, "r²SCAN": 0.59}, "no_cross_section": "The curves give none."}, "hole_capture": {"reaction": "N_O(+5) + h⁺ → N_O(+6)", "centre": "repulsive", "energy_released_eV": {"HSE06": 0.4, "DD-r²SCAN": 0.83, "HISS": 0.89, "r²SCAN": -0.36}, "Marcus's_barrier_eV": {"HSE06": 0.27, "DD-r²SCAN": 0.14, "HISS": 0.14, "r²SCAN": 0.61}, "absorbed_light_that_frees_the_carrier_eV": {"HSE06": 2.28, "DD-r²SCAN": 2.8, "HISS": 2.9, "r²SCAN": 1.41}, "no_cross_section": "No usable electron–phonon coupling was obtained."}, "agreement_between_methods": {"the_level_lies": {"in the gap's lower half": "HSE06, DD-r²SCAN and HISS", "outside the gap": "r²SCAN"}, "the_electron's_capture_is": {"inverted": "HSE06, DD-r²SCAN, HISS and r²SCAN"}, "the_hole's_capture_is": {"not inverted": "HSE06, DD-r²SCAN, HISS and r²SCAN"}, "range_of_λ_among_the_hybrids_as_percent_of_its_mean": 8}, "atoms_in_HSE06": {"orbital_that_takes_the_carrier": "By Löwdin's projections at x = 0.5 and one k-point, which can make like atoms differ, it has 42% on N1 (mostly p), 15% on O1 (mostly p), 14% on O2 (mostly p) and 10% on O3 (mostly p), and 1% on the half of the atoms that is furthest from the defect.", "bonds_and_near_distances_that_change_most_Å_from_+6_to_+5": ["Hf5–O1 3.160 → 2.749", "Hf2–O1 2.879 → 2.571", "Hf5–N1 2.994 → 2.687", "Hf1–N1 2.755 → 2.598", "Hf7–O2 2.552 → 2.399", "Hf6–O2 2.312 → 2.198"], "columns": "atom | place at x = 0, in Å from the defect's middle | move to x = 1, in Å | moments at x = 0 and 1, in μB | Bader charges likewise", "nearest_atoms": ["N1 | 0.06 0.38 1.16 | 0.23 -0.16 0.12 | 0.44 0.00 | 0.71 0.41", "O1 | -0.09 -0.13 -0.03 | 0.07 -0.37 0.14 | 0.17 0.00 | -0.73 -0.88", "O2 | -0.14 -0.44 2.16 | -0.09 -0.08 0.18 | 0.16 0.00 | -0.77 -0.89", "O3 | -0.48 1.57 1.35 | 0.04 -0.15 -0.09 | 0.12 0.00 | -0.81 -0.93", "Hf1 | 1.86 0.13 -0.91 | -0.05 -0.03 0.09 | 0.01 0.00 | 2.72 2.73", "O4 | -2.23 1.59 -1.84 | 0.01 -0.01 0.00 | 0.00 0.00 | -1.41 -1.41", "Hf2 | -1.61 -2.55 -0.38 | 0.05 0.04 0.03 | 0.00 0.00 | 2.76 2.77", "Hf3 | -1.57 2.90 -0.33 | 0.00 -0.03 0.01 | 0.00 0.00 | 2.75 2.74", "Hf4 | -1.02 0.41 -3.07 | 0.00 0.00 0.00 | 0.00 0.00 | 2.78 2.77", "Hf5 | 1.17 -2.30 1.89 | -0.01 0.05 -0.01 | 0.00 0.00 | 2.75 2.76", "O5 | 2.44 -1.02 0.77 | 0.13 -0.01 0.02 | 0.00 0.00 | -1.41 -1.40", "O6 | -0.64 -2.99 1.45 | 0.01 -0.06 0.02 | 0.00 0.00 | -1.36 -1.36", "O7 | 0.69 -0.57 -2.42 | -0.01 0.01 0.01 | 0.00 0.00 | -1.36 -1.37", "O8 | 2.19 1.58 0.58 | 0.05 0.04 -0.02 | 0.03 0.00 | -1.39 -1.39", "Hf6 | -2.23 0.51 2.40 | 0.07 0.00 -0.05 | 0.01 0.00 | 2.74 2.76", "Hf7 | 0.64 0.19 4.51 | -0.02 -0.01 -0.03 | 0.00 0.00 | 2.79 2.79"]}, "curves_in_HSE06": {"columns": "x | Q in u½Å | the cell's energy in eV above its own minimum, of N_O(+6) | of N_O(+5). Brackets mark a point that the curve leaves out, as one charge's electrons are changing their state there or before it, and a dash one that wasn't obtained.", "points": ["-1.86 | -6.67 | 2.684 | (6.023)", "-1.24 | -4.44 | 1.328 | 4.731", "-0.73 | -2.63 | 0.549 | 3.613", "-0.32 | -1.16 | 0.122 | 2.517", "0.00 | 0.00 | 0.000 | 1.600", "0.25 | 0.90 | 0.081 | 0.959", "0.50 | 1.79 | 0.335 | 0.448", "0.75 | 2.69 | 0.760 | 0.116", "1.00 | 3.59 | (1.287) | 0.000", "1.28 | 4.58 | (1.473) | 0.149", "1.55 | 5.58 | – | 0.604", "1.84 | 6.61 | – | 1.400", "2.15 | 7.70 | – | 2.597"]}, "host_crystal": {"primitive_cell_Å": ["5.1136 0.0000 -0.0068", "0.0000 5.1816 0.0000", "-0.8647 0.0000 5.2237"], "supercell_matrix": [[-1, 2, -1], [1, 2, 1], [2, -1, -1]], "nearest_image_Å": 12.4, "means_over_directions_in_r²SCAN": {"optical_permittivity": 4.55, "static_permittivity": 17.6, "mean_longitudinal_optical_phonon_meV": 83}, "masses_of_one_band_and_valley_in_HSE06": {"electron": {"density_of_states": 1.6, "harmonic_mean": 1.3}, "hole": {"density_of_states": 3.1, "harmonic_mean": 2.7}}}, "notes_on_the_results": {"notes_with_values_in_HSE06_unless_they_name_another_method": ["In N_O(+6), N has left its site.", "This N_O(+5) lies 0.18 eV above the lowest that was found at that charge, and so is metastable. The level between the two charges' lowest states is at 0.21 eV from the valence band's edge.", "In N_O(+5), N has left its site.", "In HSE06, DD-r²SCAN, HISS and r²SCAN the charge correction of N_O(+6) is large or fits poorly, so the level is less sure.", "In HSE06, DD-r²SCAN, HISS and r²SCAN the level stops moving along the line before it reaches the conduction band. An excited state, which an extended curve may follow, or other motions could still take it there, so this doesn't show that electrons are captured slowly.", "In r²SCAN the level lies outside the gap, so one of the two charges would give up its carrier to a band.", "With no defect, this host traps two holes in HSE06 as an O–O bond, and this level is little deeper than that, if at all. "]}, "run_times": ["HSE06 relaxation and search for lower electronic states in our DFT code, 4 runs (144 atoms): 29 to 68 s each on one H100.", "HSE06 in our DFT code: both charges' relaxations, the points of both curves, and the searches for lower electronic states (144 atoms): 231 s on one H100.", "HSE06 relaxation of the perfect supercell, and band edges in the primitive cell, in our DFT code (144 atoms): 19 s on one H200.", "HSE06 electron–phonon couplings with the band edges in our DFT code (144 atoms): 105 s on one H100.", "DD-r²SCAN in our DFT code: both charges' relaxations, the points of both curves, and the searches for lower electronic states (144 atoms): 276 s on one H100.", "DD-r²SCAN relaxation of the perfect supercell, and band edges in the primitive cell, in our DFT code (144 atoms): 17 s on one H200.", "HISS in our DFT code: both charges' relaxations, the points of both curves, and the searches for lower electronic states (144 atoms): 258 s on one H100.", "HISS relaxation of the perfect supercell, and band edges in the primitive cell, in our DFT code (144 atoms): 49 s on one H200.", "r²SCAN in our DFT code: both charges' relaxations, the points of both curves, and the searches for lower electronic states (144 atoms): 786 s on 32 vCPUs (AMD EPYC).", "r²SCAN relaxation of the perfect supercell, and band edges in the primitive cell, in our DFT code (144 atoms): 20 s on 32 vCPUs (AMD EPYC)."]}